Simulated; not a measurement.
{"formula": "Ba3GdRu2O9", "space_group": "P6_3/mmc", "property": "phonon spectrum", "method": {"name": "harmonic phonons by finite displacements in r²SCAN", "program": "The DFT code for the forces and phonopy 4.13 for the interpolation, with our own scripts for the force constants and sums", "known_error": "In our tests of r²SCAN on magnetic insulators, mostly with a U, the highest optical frequency at Γ, without any longitudinal shift, was typically 1% from the measured one and at worst 35% (17 crystals), and the entropy, which lacks the spins' part, up to 22% too low (4)."}, "notes": ["The force constants are from frozen waves at 6 distinct wavevectors, on a superlattice that is at least 11 Å across.", "Its magnetic state has less symmetry than its space group, as has any distortion that comes with it, which can split modes, and where it makes two kinds of one named point, the softer is listed.", "The LO–TO splitting is from Born charges and ε∞ found by perturbation theory with PBEsol+U, on the crystal as relaxed in PBEsol+U, with a U of 3.5 eV on Ru, so the longitudinal modes and the highest frequency are less sure than the rest.", "The sums over the modes are given whether or not the crystal survives to each temperature, and leave out anharmonicity, thermal expansion and the spins' part.", "An instability between the calculated wavevectors could be missed, as could a weak one to a uniform strain.", "The Debye temperature is that of a Debye spectrum with the same mean frequency, and can lie far from the usual one, which rests on the sound waves.", "The dispersion's lines are in the reciprocal axes of the conventional cell, and run from Γ up to the wave that doubles the primitive cell. A point with * is interpolated, which is least sure for the lowest branches, and can make a real mode imaginary. At ζ = 0 the longitudinal modes have their shift for that direction. The moments make some equivalent directions unlike. Each line is only one of those, and its indices don't say which.", "The remaining notes are on the crystal's structure and ground state.", "r²SCAN can choose the wrong magnetic order, or give one to a crystal that really has none."], "caution": "The crystal's structure or ground state is in some doubt; see the notes after the results.", "values": {"has_imaginary_modes": false, "highest_frequency_cm-1": 784, "optical_frequencies_at_gamma_cm-1": [33, 52, 52, 58, 59, 60, 64, 64, 67, 78, 84, 90, 90, 96, 96, 97, 97, 100, 100, 100, 105, 106, 106, 106, 120, 120, 135, 147, 147, 163, 163, 169, 172, 174, 174, 176, 183, 191, 191, 238, 246, 247, 252, 253, 254, 275, 277, 282, 283, 284, 297, 312, 313, 318, 319, 321, 347, 347, 348, 348, 354, 386, 397, 397, 398, 398, 398, 458, 499, 512, 512, 514, 514, 572, 573, 587, 588, 592, 592, 592, 592, 610, 610, 629, 724, 778, 784], "frequencies_at_zone_boundary_cm-1": {"A": [30, 30, 30, 30, 52, 52, 64, 64, 64, 64, 65, 65, 80, 80, 88, 88, 95, 95, 96, 96, 96, 96, 97, 97, 111, 111, 112, 112, 116, 116, 160, 160, 166, 166, 168, 168, 185, 185, 185, 185, 193, 193, 242, 242, 249, 249, 252, 252, 280, 280, 281, 281, 290, 290, 315, 315, 316, 316, 347, 347, 347, 347, 351, 351, 392, 392, 398, 398, 398, 398, 498, 498, 512, 512, 514, 514, 578, 578, 579, 579, 587, 587, 605, 605, 605, 605, 719, 719, 781, 781], "M": [46, 58, 59, 62, 68, 71, 78, 81, 83, 83, 84, 84, 85, 87, 89, 95, 97, 99, 102, 103, 108, 112, 119, 124, 124, 131, 132, 142, 153, 154, 159, 172, 173, 175, 176, 177, 183, 189, 198, 201, 209, 221, 245, 249, 250, 252, 256, 261, 264, 272, 278, 280, 298, 300, 303, 308, 317, 322, 335, 335, 344, 350, 370, 380, 383, 389, 397, 398, 408, 421, 440, 451, 514, 514, 535, 538, 570, 575, 577, 579, 591, 592, 607, 611, 625, 637, 713, 716, 749, 767], "L": [53, 53, 61, 61, 70, 70, 79, 79, 82, 82, 82, 82, 88, 88, 92, 92, 94, 94, 106, 106, 108, 108, 119, 119, 133, 133, 143, 143, 153, 153, 165, 165, 166, 166, 174, 174, 180, 180, 209, 209, 218, 218, 241, 241, 246, 246, 265, 265, 272, 272, 277, 277, 302, 302, 304, 304, 318, 318, 335, 335, 349, 349, 373, 373, 384, 384, 398, 398, 415, 415, 446, 446, 514, 514, 536, 536, 575, 575, 576, 576, 593, 593, 605, 605, 632, 632, 713, 713, 760, 760]}, "dispersion_cm-1": {"(ζ, 0, 0)": {"ζ = 0": [0, 0, 0, 33, 52, 52, 58, 59, 59, 64, 64, 67, 78, 84, 90, 91, 96, 96, 97, 97, 99, 100, 100, 105, 106, 106, 120, 120, 126, 135, 147, 147, 163, 163, 170, 173, 174, 176, 183, 183, 191, 224, 238, 246, 247, 252, 253, 254, 276, 282, 283, 284, 290, 297, 312, 313, 318, 319, 321, 347, 347, 348, 354, 354, 386, 397, 397, 398, 398, 398, 458, 499, 512, 512, 514, 535, 572, 573, 587, 588, 592, 592, 592, 610, 610, 629, 695, 724, 778, 784], "ζ = 1/4*": [43, 45, 48, 64, 65, 66, 67, 69, 80, 81, 82, 84, 85, 89, 91, 93, 94, 96, 98, 99, 103, 103, 105, 108, 113, 118, 120, 135, 137, 142, 152, 153, 166, 169, 175, 183, 183, 184, 189, 194, 198, 211, 242, 251, 253, 257, 260, 260, 265, 271, 273, 280, 293, 304, 304, 307, 315, 320, 342, 342, 342, 349, 362, 367, 383, 394, 397, 399, 403, 405, 450, 477, 512, 514, 527, 535, 571, 582, 583, 584, 591, 592, 600, 606, 611, 636, 702, 720, 764, 778], "ζ = 1/2": [46, 58, 59, 63, 68, 71, 78, 80, 83, 83, 84, 84, 85, 88, 90, 95, 97, 100, 102, 104, 107, 112, 118, 124, 125, 131, 132, 142, 153, 155, 159, 172, 174, 174, 175, 177, 182, 187, 198, 202, 210, 221, 244, 246, 252, 252, 255, 262, 264, 273, 280, 280, 296, 299, 304, 307, 316, 324, 335, 335, 344, 351, 370, 381, 383, 388, 397, 399, 407, 421, 441, 451, 513, 513, 535, 538, 569, 576, 578, 580, 590, 591, 607, 612, 625, 637, 713, 717, 749, 767]}, "(ζ, ζ, 0)": {"ζ = 0": [0, 0, 0, 33, 52, 52, 58, 59, 59, 64, 64, 67, 78, 84, 90, 91, 96, 96, 97, 97, 99, 100, 100, 105, 106, 106, 120, 120, 125, 135, 147, 147, 163, 163, 171, 173, 174, 176, 182, 183, 191, 224, 238, 246, 247, 252, 253, 254, 277, 282, 283, 284, 289, 297, 312, 313, 318, 319, 321, 347, 347, 348, 354, 354, 386, 397, 397, 398, 398, 398, 458, 499, 512, 513, 514, 534, 572, 573, 587, 588, 592, 592, 592, 610, 610, 629, 695, 724, 778, 784], "ζ = 1/3*": [54, 54, 59, 59, 65, 65, 78, 83, 83, 84, 84, 87, 94, 95, 95, 100, 101, 103, 103, 108, 112, 113, 132, 133, 137, 137, 142, 143, 152, 152, 159, 159, 162, 165, 167, 167, 193, 194, 195, 218, 219, 222, 238, 243, 244, 251, 251, 263, 268, 283, 283, 285, 298, 302, 303, 304, 317, 319, 337, 338, 348, 348, 377, 378, 378, 380, 396, 403, 418, 418, 437, 438, 516, 517, 534, 535, 579, 580, 580, 580, 581, 598, 599, 608, 636, 636, 718, 718, 744, 759], "ζ = 1/2": [46, 58, 59, 63, 68, 71, 78, 80, 83, 83, 84, 84, 85, 88, 90, 95, 97, 100, 102, 104, 107, 112, 118, 124, 125, 131, 132, 142, 153, 155, 159, 172, 174, 174, 175, 177, 182, 187, 198, 202, 210, 221, 244, 246, 252, 252, 255, 262, 264, 273, 280, 280, 296, 299, 304, 307, 316, 324, 335, 335, 344, 351, 370, 381, 383, 388, 397, 399, 407, 421, 441, 451, 513, 513, 535, 538, 569, 576, 578, 580, 590, 591, 607, 612, 625, 637, 713, 717, 749, 767]}, "(0, 0, ζ)": {"ζ = 0": [0, 0, 0, 33, 52, 52, 58, 59, 59, 64, 64, 78, 78, 84, 90, 90, 96, 96, 97, 97, 99, 100, 100, 105, 106, 106, 112, 120, 120, 135, 147, 147, 163, 163, 169, 172, 173, 174, 176, 191, 191, 215, 238, 246, 247, 252, 253, 254, 275, 277, 282, 283, 284, 297, 312, 313, 318, 319, 346, 347, 347, 348, 348, 354, 386, 397, 397, 398, 398, 398, 475, 499, 512, 512, 514, 514, 572, 573, 587, 588, 592, 592, 592, 592, 610, 610, 724, 744, 778, 784], "ζ = 1/4*": [14, 14, 30, 44, 44, 44, 58, 62, 62, 64, 64, 77, 81, 83, 88, 92, 92, 96, 96, 96, 97, 99, 99, 102, 107, 107, 113, 117, 117, 125, 145, 164, 164, 168, 170, 171, 171, 178, 178, 189, 190, 209, 240, 245, 248, 252, 252, 253, 277, 278, 282, 283, 285, 295, 313, 314, 317, 318, 347, 347, 347, 347, 348, 353, 388, 396, 397, 398, 398, 398, 484, 501, 512, 512, 514, 514, 574, 575, 585, 585, 587, 588, 599, 599, 608, 609, 719, 733, 779, 783], "ζ = 1/2": [30, 30, 30, 30, 52, 52, 64, 64, 64, 64, 65, 65, 80, 80, 88, 88, 95, 95, 96, 96, 96, 96, 97, 97, 111, 111, 112, 112, 116, 116, 160, 160, 166, 166, 168, 168, 185, 185, 185, 185, 193, 193, 242, 242, 249, 249, 252, 252, 280, 280, 281, 281, 290, 290, 315, 315, 316, 316, 347, 347, 347, 347, 351, 351, 392, 392, 398, 398, 398, 398, 498, 498, 512, 512, 514, 514, 578, 578, 579, 579, 587, 587, 605, 605, 605, 605, 719, 719, 781, 781]}}, "density_of_states": {"bin_width_cm-1": 40, "percent_of_modes": [0, 9, 18, 7, 9, 3, 10, 7, 5, 6, 3, 2, 3, 2, 7, 4, 0, 2, 1, 1]}, "mean_frequency_cm-1": 288, "mean_frequency_by_element_cm-1": {"Ba": 88, "Gd": 151, "Ru": 266, "O": 374}, "debye_temperature_of_the_mean_frequency_K": 552, "widest_gap_cm-1": 56, "branch_groups": [{"branches": 42, "range_cm-1": [0, 227], "kinetic_energy_percent": {"Ba": 43, "O": 32, "Gd": 13, "Ru": 12}}, {"branches": 28, "range_cm-1": [234, 421], "kinetic_energy_percent": {"O": 80, "Ru": 19}}, {"branches": 2, "range_cm-1": [432, 501], "kinetic_energy_percent": {"O": 82, "Ru": 17}}, {"branches": 4, "range_cm-1": [511, 538], "kinetic_energy_percent": {"O": 86, "Ru": 14}}, {"branches": 10, "range_cm-1": [569, 639], "kinetic_energy_percent": {"O": 94}}, {"branches": 4, "range_cm-1": [695, 784], "kinetic_energy_percent": {"O": 95}}], "zero_point_energy_meV_per_atom": 53.5, "vibrational_free_energy_meV_per_atom": {"50 K": 53, "100 K": 50, "200 K": 36, "298 K": 14, "600 K": -94, "1000 K": -293}, "vibrational_entropy_J_per_K_mol_atoms": {"50 K": 2.8, "100 K": 8.3, "200 K": 18.2, "298 K": 25.8, "600 K": 41.4, "1000 K": 53.7}, "isochoric_heat_capacity_J_per_K_mol_atoms": {"50 K": 5.3, "100 K": 11.0, "200 K": 17.5, "298 K": 20.6, "600 K": 23.6, "1000 K": 24.4}, "isochoric_specific_heat_at_298_K_J_per_g_K": 0.337, "mean_on_site_force_constant_N_per_m": {"Ba": 73, "Gd": 248, "Ru": 557, "O": 165}, "rms_displacement_along_one_axis_at_298_K_Å": {"Ba": 0.097, "Gd": 0.063, "Ru": 0.06, "O": 0.103}, "rms_displacement_along_one_axis_at_0_K_Å": {"Ba": 0.039, "Gd": 0.029, "Ru": 0.03, "O": 0.063}, "rms_displacement_by_axis_at_298_K_Å": {"Ba": {"c": 0.108, "perpendicular to c": 0.09}, "Gd": {"c": 0.06, "perpendicular to c": 0.065}, "Ru": {"c": 0.059, "perpendicular to c": 0.06}, "O": {"c": 0.1, "perpendicular to c": 0.104}}}, "structure": {"cell": {"a": 5.931, "c": 14.608}, "sites": [["Ba", "2b", 0, 0, 0.25], ["Ba", "4f", "1/3", "2/3", 0.1007], ["Gd", "2a", 0, 0, 0], ["Ru", "4f", "1/3", "2/3", 0.6626], ["O", "6h", 0.5111, 0.0222, 0.25], ["O", "12k", 0.1764, 0.3528, 0.5904]], "relaxed_in": "r²SCAN", "starting_structure": "a measured one from the Crystallography Open Database"}, "ground_state": {"method": "r²SCAN", "program": "dft", "energy_above_hull_meV_per_atom": 0, "magnetic_order": "antiferromagnetic"}, "notes_on_the_results": {"notes": ["The optical frequencies at Γ are without the shift of the longitudinal modes, which takes none above the highest.", "The zone's boundary is listed only where a wave doubles the cell. The softest mode there has 42% of its kinetic energy on Ba, 20% on O, 19% on Ru and 19% on Gd, and moves the atoms mostly perpendicular to c. O moves furthest.", "The forces are those of its calculated antiferromagnetic order at 0 K.", "The remaining notes are on the crystal's structure and ground state.", "Without a U, the gap in r²SCAN of a compound with moments on an open d shell can be several times too narrow.", "The ground state leaves out spin–orbit coupling, which is strong on Ru, and can change or remove the moments, and with them the order and any gap."]}, "run_times": {"this_property": ["r²SCAN single point, 123 runs (spin-polarised): from 85 s (60 atoms, 64 k-points) to 11 min (120 atoms, 32 k-points) on 16 vCPUs, summing to 15 h.", "PBEsol+U single point, 3 runs (60 atoms, spin-polarised): from 15 s (12 k-points) to 44 s (64 k-points) on 16 vCPUs (AMD EPYC), summing to 92 s.", "PBEsol+U relaxation (60 atoms, 30 k-points, spin-polarised, 6 steps): 58 s on 16 vCPUs (AMD EPYC).", "PBEsol+U single point with band energies, 2 runs (60 atoms, 48 k-points, spin-polarised): 65 s (bands at 30 k-points) and 2.3 min (bands at 67 k-points) on 16 vCPUs (AMD EPYC).", "PBEsol+U DFPT permittivity and Born charges with their ground state (60 atoms, 48 k-points, further k-points of its own for the field's response, spin-polarised): 8.7 min on 16 vCPUs (AMD EPYC).", "phonopy, phonon spectrum and thermal properties from given force constants (30 atoms): 10 s on 4 vCPUs (AMD EPYC).", "phonopy, phonon density of states from given force constants (30 atoms): 5 s on 4 vCPUs (AMD EPYC).", "phonopy, phonon dispersion from given force constants (30 atoms): 2 s on 4 vCPUs (AMD EPYC).", "Together these used 241 vCPU-hours."]}}